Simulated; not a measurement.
{"formula": "Cu3Ag", "space_group": "C2/m", "property": "orbital make-up of the electronic states", "method": {"name": "r²SCAN, with Löwdin's projections of the states", "program": "our DFT code", "known_error": "In our tests on 61 crystals, our DFT code and VASP agreed within 0.05 eV on a centre and 1 point on a share nine times in ten, but another choice of orbitals often changes a share by 10 to 60% of itself, and typically moves a centre by 0.1 eV, or by 0.3 for an early metal's d and 0.7 for a metal's p."}, "notes": ["Our DFT code projects the states on free atoms' orbitals, made orthogonal by Löwdin's method, and our own script averages over energy, so counts and shares are approximate.", "A shell's centre is the mean energy of the middle 80% of its filled states, over all its element's atoms, and its marks are the means around their 10% and 90% points. Its count includes its share of the bonds, so a formally empty shell has one too.", "Energies are from the Fermi level, and states are counted down to −12 eV. A shell may have gaps between its marks, so its centre is a mean and needn't be a level. Weight in a distant band can pull a mark far out, and the centre too.", "Densities of states are of both spins, and are converged to about 5%, except beside narrow peaks and in dips. Those at the Fermi level are averaged over about 0.1 eV, so beside a steep edge they take in its tail."], "caution": "Some of these results are doubtful; see the notes after them.", "values": {"filled_shells": {"Cu 3d": {"electrons_per_atom": 9.8, "centre_eV": -2.79, "lower_mark_eV": -4.3, "upper_mark_eV": -1.8}, "Ag 4d": {"electrons_per_atom": 9.8, "centre_eV": -5.31, "lower_mark_eV": -6.6, "upper_mark_eV": -3.1}}, "states_at_the_fermi_level_per_eV_per_atom": 0.28, "mean_states_per_eV_per_atom_in_ranges_from_the_fermi_level": {"−1.5 to 0 eV": 0.32, "−0.3 to 0 eV": 0.29, "0 to 0.3 eV": 0.27, "0 to 1.5 eV": 0.26}, "shares_at_the_fermi_level_percent": {"Cu 3d": 25, "Ag 4d": 4, "the rest": 71}, "states_at_the_fermi_level_per_eV_per_atom_of_its_element": {"Cu 3d": 0.093, "Ag 4d": 0.047}}, "structure": {"cell": {"a": 11.142, "b": 2.686, "c": 8.816, "beta": 127.95}, "sites": [["Cu", "2a", 0, 0, 0], ["Cu", "2d", 0, 0.5, 0.5], ["Cu", "4i", 0.134, 0, 0.3897], ["Cu", "4i", 0.2572, 0, 0.7423], ["Ag", "4i", 0.3832, 0, 0.1379]], "relaxed_in": "r²SCAN", "starting_structure": "a calculated one from the Open Quantum Materials Database"}, "ground_state": {"method": "r²SCAN", "program": "our DFT code", "energy_above_hull_meV_per_atom": 100, "magnetic_order": "none"}, "notes_on_the_results": {"notes": ["Within 1.5 eV of the Fermi level the density of states, per eV and atom and averaged over about 0.1 eV, is highest (0.48) at the lower end of that range. Within 1.5 eV of the Fermi level it is lowest (0.24) at +1.05 eV.", "The rest of the states lies in shells that aren't named, such as most elements' outer s, or in no orbital, as between the atoms. At the Fermi level it is so large that the named shells are a poor description. Most metals' empty p shells aren't projected on, so their neighbours' counts and shares take in part of that weight.", "The remaining notes are on the crystal's structure and ground state.", "Another structure of this formula, one from OQMD in space group P4/nmm, lies 42 meV per atom below the crystal."]}, "run_times": {"this_property": ["Our DFT code, r²SCAN single point with density of states (8 atoms, 14×14×14 k-mesh, 25×25×25 k-mesh for the density of states): 4.4 min on 16 vCPUs (Intel Xeon)."]}}